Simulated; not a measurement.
{"formula": "La4Mg3", "space_group": "I4/mmm", "property": "optical response and colour of a metal", "method": {"name": "r²SCAN", "program": "dft", "known_error": "In our tests on 21 metals, its reflectance near 633 nm missed the measured one by 4 percentage points in the median, but by 19 to 28 in copper, TiN and AuAl₂, and in an earlier test by 38 in VN."}, "notes": ["The spectrum is that of independent particles, without local fields or spin–orbit coupling. The free electrons' damping isn't calculated, but taken as 0.1 eV. The transitions between bands are smeared by 0.1 eV, and their lifetimes, which would smooth peaks and dips, are left out.", "A reflectance is a flat surface's at normal incidence, and the colour is that of its mirror reflection in daylight. They and ε are means over polarisations. The film is free-standing and has that mean ε, and the sunlight is AM1.5G. The sphere is far smaller than the wavelength, and a value for a range is a mean over photon energy.", "r²SCAN misplaces the f levels of La, so the transitions from or to them are unreliable.", "The lowest plasmon is taken as the first energy at which ε₁ rises through zero with an ε₂ under 2, or under 5 if that zero is sharp. The strongest peak of energy loss can lie far higher. Over 8 eV ε₁ often grazes zero, so the plasmon can be many eV wide, and another zero could have counted. Its energy hasn't been tested against measurement."], "structure": {"cell": {"a": 3.601, "c": 34.423}, "sites": [["La", "4e", 0, 0, 0.1528], ["La", "4e", 0, 0, 0.4301], ["Mg", "2a", 0, 0, 0], ["Mg", "4e", 0, 0, 0.2758]], "relaxed_in": "r²SCAN", "starting_structure": "a calculated one from the Alexandria database"}, "values": {"unscreened_plasma_energy_of_free_electrons_eV": 4.27, "least_unscreened_plasma_energy_over_polarisations_eV": 3.71, "polarisation_of_plasmon_and_onset": "across c", "lowest_plasmon_eV": 10.45, "interband_onset_eV": null, "reflectance_percent": {"450 nm": 68, "550 nm": 69, "633 nm": 70, "650 nm": 69}, "permittivity_at_633_nm": {"ε1": -13, "ε2": 20}, "interband_ε2": {"0.5 eV": 62, "0.75 eV": 56, "1 eV": 54, "1.25 eV": 38, "1.5 eV": 28, "2 eV": 19, "3 eV": 7.3, "5 eV": 2.7}, "plasmonic_quality_−ε1/ε2_at_633_nm": 0.67, "colour_CIELAB": {"L*": 87, "a*": 0, "b*": 1, "C*": 1}, "sunlight_absorbed_by_an_opaque_piece_percent": 30, "daylight_through_a_10_nm_film_percent": 24, "width_of_hyperbolic_range_eV": 0.0, "absorption_of_a_small_sphere_in_water_um2_per_um3": {"400 to 700 nm": 18, "700 to 1350 nm": 3.8}, "mean_interband_ε2_from_800_to_2500_nm": 47}, "ground_state": {"method": "r²SCAN", "program": "dft", "energy_above_hull_meV_per_atom": 71, "magnetic_order": "none"}, "notes_on_the_results": {"notes": ["The free electrons' plasma energy is 4.27 eV (4.5 across c and 3.7 along c). The plasmon is given for light polarised across c, where the crystal conducts best. With the transitions between bands, the lowest plasmon lies at 10.45 eV, where that polarisation's ε₁ rises through zero and ε₂, with the free electrons' part, is 0.30.", "For light polarised across c, the ε₂ of the transitions between bands is already over 1 at 0.3 eV, the lowest energy that is looked at, so no onset is given. A clear window, in which it stays under 1 just above the plasmon, is looked for only where the plasmon lies under 5 eV.", "At 633 nm, depending on the polarisation, it reflects 68% across c and 74% along c, a contrast of 6 points.", "The absorption of a small sphere of it in water has no strong, clear peak between 0.5 and 5 eV, but rises to 193 μm² per μm³ by 5 eV. The sphere's plasmon needs ε₁ near −3.5 and a small ε₂."]}, "run_times": {"this_property": ["r²SCAN single point with independent-particle optics (7 atoms, 288 k-points, 148 bands, k·p interpolation between the k-points): 2.2 min on 4 vCPUs (Intel Xeon)."]}}